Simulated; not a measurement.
{"formula": "ZnIrNbO6", "space_group": "P4_2nm", "property": "Mössbauer parameters", "of": {"nucleus": "193Ir"}, "method": {"name": "r²SCAN", "program": "dft", "known_error": "These runs use the DFT code's usual PAW data, as the ground state did."}, "notes": ["The hyperfine field rests on the calculated magnetic order, leaves out its orbital and dipolar parts, which can be as large, and isn't given as a value. It has hardly been tested at this nucleus, and may be several times off.", "Spin–orbit coupling is left out, which can move the gradients at and beside Ir. In our tests it moved some heavy elements' by next to nothing, and Bi's in Bi₂Se₃ by over half.", "The gradients are those of the magnetic state, whose order, uneven filling of the orbitals or slight distortion can give a site a gradient or an asymmetry that the structure's symmetry forbids.", "The gradient at Ir depends on how its open d shell is filled, which spin–orbit coupling, left out here, can change. In our tests on four salts of Fe with nearly degenerate d orbitals, the splittings were mostly 1.6 to 3 times too large.", "The remaining notes are on the crystal's structure and ground state.", "The magnetic orders were compared without spin–orbit coupling, which is strong on Ir, and can change which is lowest.", "r²SCAN can choose the wrong magnetic order, or give one to a crystal that really has none."], "caution": "The crystal's structure or ground state is in some doubt; see the notes after the results.", "values": {"sites": {"Ir": {"isomer_shift_mm_per_s": -0.2, "quadrupole_splitting_mm_per_s": 3.29, "Vzz_1e21_V_per_m2": 21.2, "asymmetry": 0.14, "Vzz_axis": "at right angles to c (towards a neighbouring O)", "contact_hyperfine_field_T": null}}}, "structure": {"cell": {"a": 4.645, "c": 9.29}, "sites": [["Zn", "2a", 0, 0, 0], ["Ir", "2a", 0, 0, 0.3327], ["Nb", "2a", 0, 0, 0.6648], ["O", "4c", 0.1903, 0.1903, 0.4998], ["O", "4c", 0.1995, 0.1995, 0.1752], ["O", "4c", 0.2097, 0.2097, 0.8238]], "relaxed_in": "r²SCAN", "starting_structure": "a calculated one from the Alexandria database"}, "ground_state": {"method": "r²SCAN", "program": "dft", "energy_above_hull_meV_per_atom": 80, "magnetic_order": "antiferromagnetic"}, "notes_on_the_results": {"notes": ["The parameters are for atoms at rest. Velocities are for the γ ray of 73 keV. The splitting has the sign of eQVzz, for the ground level's tabulated quadrupole moment Q of +751 mb (Stone, IAEA, INDC(NDS)-0833, 2021).", "At Ir the calculation gives a contact hyperfine field of size 59.2 T.", "By Löwdin's projections in the DFT code, Ir's d orbitals hold 6.73 electrons, and dxy + dx²−y² − (dxz + dyz)/2 − dz² is +0.49, with z along the axis of Vzz. These counts move charge from anions to cations, so they compare only between sites with like neighbours, and to about 0.03 electron. A positive imbalance makes Vzz more positive, but uneven p orbitals, which aren't counted, often outweigh it.", "The isomer shift is against Ir metal, from the density at the nucleus by a straight line that is fitted to the measured shifts of 7 sites. So few sites make the known error itself unsure, and five of them are complex ions, which we calculated in salts of our own choice.", "The remaining notes are on the crystal's structure and ground state.", "Without a U, the gap in r²SCAN of a compound with moments on an open d shell can be several times too narrow.", "By the formula's charges, its Ir has four 5d electrons, and in an octahedron spin–orbit coupling usually leaves such an ion with no moment (J = 0). So the real crystal may well have no moments on Ir, and no order of them. In our tests K₂OsBr₆ and Ba₂YIrO₆ kept their moments even with the coupling, though both are really non-magnetic (Warzanowski et al., doi:10.1103/PhysRevB.108.125120, 2023; and Hammerath et al., arXiv:1707.06027, 2017).", "We don't give the band gap with spin–orbit coupling, which is in doubt."]}, "run_times": {"this_property": ["r²SCAN single point with electric field gradients (36 atoms, 243 k-points, spin-polarised): 2.1 min on 16 vCPUs (Intel Xeon).", "r²SCAN single point (36 atoms, 243 k-points, spin-polarised): 66 s on 16 vCPUs (AMD EPYC).", "Together these used 51 vCPU-minutes."]}}